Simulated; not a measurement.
{"formula": "LaCuOTe", "space_group": "P4/nmm", "property": "the gap in a hybrid made for molecules, with unscreened exchange at long range", "method": {"name": "a long-range corrected hybrid, starting from the crystal as relaxed in r²SCAN", "program": "dft", "settings": {"hybrid": "CAM-B3LYP"}, "run_in": "CAM-B3LYP", "as_run": ["The DFT code calculated the crystal as relaxed in r²SCAN, with no atom moved, in CAM-B3LYP, which has 19% exact exchange at short range and 65% at long range, with parameters fitted to molecules."], "in_general": "CAM-B3LYP (Yanai et al., 2004) and LC-ωPBE (Vydrov and Scuseria, 2006) lack a crystal's screening. Spin–orbit coupling and zero-point motion are left out. Allowing for those, in our tests CAM-B3LYP's gaps were 1 to 3 eV too wide in semiconductors and main-group oxides, and LC-ωPBE's 4 to 5, reaching 5 and 7 with partly filled d shells. CAM-B3LYP was within about 1 eV in alkali halides and alkaline-earth fluorides. The DFT code gives the levels and the moments. Our own scripts find the band edges, taking levels between the k-mesh's points from a like hybrid of shorter range.", "caveats": ["Spin–orbit coupling, which is left out, may narrow this gap. In our tests on 257 tellurides, pooled over methods from PBE and r²SCAN to hybrids and G₀W₀, it took 0.2 eV off the gap in the median, and up to 0.6."]}, "notes": ["The DFT code calculated the crystal as relaxed in r²SCAN, with no atom moved, in CAM-B3LYP, which has 19% exact exchange at short range and 65% at long range, with parameters fitted to molecules."], "structure": {"origin_choice": 2, "cell": {"a": 4.178, "c": 9.376}, "sites": [["La", "2c", 0.25, 0.25, 0.3737], ["Cu", "2a", 0.75, 0.25, 0], ["O", "2b", 0.75, 0.25, 0.5], ["Te", "2c", 0.25, 0.25, 0.8266]], "relaxed_in": "r²SCAN", "starting_structure": "a calculated one from the Materials Project"}, "values": {"band_gap_by_CAM-B3LYP_in_eV": 4.88}, "notes_on_the_results": {"notes": ["Band gap (CAM-B3LYP): 4.88 eV, direct, at Γ. Spin–orbit coupling, which is left out, may narrow this gap. In our tests on 257 tellurides, pooled over methods from PBE and r²SCAN to hybrids and G₀W₀, it took 0.2 eV off the gap in the median, and up to 0.6. r²SCAN's own gap is 1.48 eV, and direct."]}, "run_times": {"this_calculation": ["CAM-B3LYP single point (8 atoms, 147 k-points): 80 s on 16 vCPUs (Intel Xeon).", "The DFT code, double-range-separated hybrid single point with band energies (8 atoms, 147 k-points, bands at 3 k-points): 2.3 min on 16 vCPUs (Intel Xeon).", "Together these used 58 vCPU-minutes."]}}